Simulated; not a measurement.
{"title": "Diffusion of Mo through HfC, by Hf vacancies", "series": ["Guests in HfC, on the Hf site", "Mo in conducting carbides, on a metal's site"], "method": "Plane-wave PAW DFT in our DFT code, in a neutral periodic cell of the ideal crystal, of fixed size, at 0 K, with no zero-point energy or spin–orbit coupling. The learned potentials PET-MAD-S 1.6 and PET-OMat-S 1.0 proposed starting structures, and give none of the values. r²SCAN relaxed them with quicker settings: a 2×2×2 k-mesh, a smearing of 0.2 eV, coarser grids, larger cores for a host's late metals, and plane waves that fade out around 390 eV. r²SCAN's energies are single points at those structures, on a 5×5×5 mesh (interpolated from a coarser one) with that cutoff at 450 eV and a search for lower electronic and magnetic states, and are extrapolated from a smearing of 0.1 eV to none. PBEsol, RPBE and optB86b-vdW gave single points on the coarse mesh, with spin only where r²SCAN has moments and with those structures stretched to each one's own lattice, and take r²SCAN's correction for the mesh. HSE06 did likewise at r²SCAN's lattice, for r²SCAN's lowest form and highest saddle alone, though a hybrid on so coarse a mesh is unreliable in a conductor.", "search": "As the barrier was high, each potential led a search of its own. In the one that is kept, the potential found 54 forms and tried 264 paths between them. Over both, r²SCAN made 66 relaxations, screened the saddles that could matter by single points, and made 36 climbing-image elastic bands, from bent starts. No saddle's vibrations were calculated. The search allows one vacancy, within 6.0 Å of the guest, and at most one host atom on a wrong site, so it leaves out clusters of vacancies. This is diffusion through the perfect lattice, while in a real film grain boundaries are often much faster.", "definitions": "The migration barrier is the highest saddle of the lowest path found on which the guest can travel without end, over the defect's lowest form. The pair has to travel as a whole, so the vacancy must also get round the guest, or leave it and come back. A binding energy is positive where the two attract. The activation energies are the highest saddle over the lone guest on its site, with and without the cost of making the vacancy, and hold at low temperature while few guests are paired. But where a vacancy costs less than the binding energy, most guests on these sites are paired in equilibrium, so the one with equilibrium vacancies counts from the pair, and equals the migration barrier. Clusters aren't allowed for. A guest that prefers another sort of site has to pay that difference too. A removed host atom goes to a reservoir at either of two limits. Each is where the host meets that pure element (hexagonal close-packed Hf; diamond) or, if that comes first, where the other element's vacancies cost nothing. Each method has its own limits, which are named as in r²SCAN. These are outer bounds, which ignore antisites, the host's other compounds and any that the guest would form. A relaxation volume is by how much the defect would swell a free crystal, and directions are on the conventional cell's three axes.", "known_errors": "Against measurements, the main method's activation energies with equilibrium vacancies, taken at a pure element's chemical potential or midway between the two and not at these records' narrower limits, were 51% off on average (2.25 eV, and at worst 101% too high, for Mo in MoSi₂) for 10 cases in TiC, ZrC, NbC, NiAl, MoSi₂, TiSi₂, CoSi₂ and TiN, and 9 were too high. That misses our mark for the values. The other functionals erred alike. The cell's size and the search's limits explain a part. The rest, which wasn't tested, is probably that real samples are off stoichiometry, and diffuse by clusters of defects or along boundaries. So diffusion in a real film may be many decades faster. The barrier wasn't checked apart from the other terms. In tests, a final mesh 1.6 times as dense moved 9 barriers by 0.01 eV on average (0.4% of their size, and 0.03 eV at most), and 21 vacancies' formation energies by 0.03 eV on average (1.4% of their size, and 0.13 eV at most). Cells of twice the size moved 14 barriers by 0.09 eV on average (3.0% of their size, and 0.39 eV at most), and 12 vacancies' formation energies by 0.07 eV on average (2.3% of their size, and 0.29 eV at most). VASP in our DFT code's place moved 7 barriers by 0.01 eV on average (0.3% of their size, and 0.02 eV at most), and 4 vacancies' formation energies by 0.01 eV on average (0.3% of their size, and 0.02 eV at most). The search can miss a lower path or form. Of 53 routes that a test searched again, twice as hard and with other potentials, 4 ended with a saddle or a resting form over 0.1 eV lower, and 2 with one that much higher, by up to 23% of the barrier. Binding energies are less sure in proportion. The denser mesh moved 7 of them by 0.03 eV on average (9% of their size, and 0.06 eV at most), and the larger cells moved 10 by 0.04 eV (10%, and 0.14 eV at most).", "doubts": ["Some of these results are doubtful; see the notes after them."], "host": {"name": "HfC", "structure": "rock salt", "space_group": "Fm-3m (225)", "r²SCAN lattice constants, Å": [4.641, 4.641, 4.641], "r²SCAN bulk modulus, GPa": 245, "supercell": "128 sites, at least 13.13 Å from their images", "formation energy, eV per atom": {"r²SCAN": -1.14, "PBEsol": -1.0, "RPBE": -0.97, "optB86b-vdW": -1.05}, "r²SCAN mean Bader charges, e": {"Hf": 2.07, "C": -2.07}, "r²SCAN chemical potentials, in eV from the pure elements'": {"Hf-rich (where C vacancies cost nothing)": {"Hf": -0.84, "C": -1.44}, "C-rich": {"Hf": -2.28, "C": 0.0}}}, "values": {"migration barrier, eV": {"r²SCAN": 5.77, "PBEsol": 5.84, "RPBE": 5.44, "optB86b-vdW": 5.71, "HSE06": 6.15}, "vacancy's formation energy, eV": {"against pure Hf": {"r²SCAN": 9.13, "PBEsol": 9.01, "RPBE": 8.19, "optB86b-vdW": 9.04}, "Hf-rich (where C vacancies cost nothing)": {"r²SCAN": 8.29, "RPBE": 7.36, "optB86b-vdW": 8.36}, "C-rich": {"r²SCAN": 6.85, "RPBE": 6.24, "optB86b-vdW": 6.94}}, "activation energy with equilibrium vacancies, eV": {"Hf-rich (where C vacancies cost nothing)": {"r²SCAN": 13.25, "PBEsol": 13.32, "RPBE": 12.01, "optB86b-vdW": 13.34}, "C-rich": {"r²SCAN": 11.81, "PBEsol": 12.1, "RPBE": 10.89, "optB86b-vdW": 11.92}}, "the lone vacancy": "It rebuilds itself, which gains 0.72 eV in r²SCAN with the quicker settings. Empty or shared sites: Hf, C. An atom of C lies off the sites, 1.35 Å from an atom of C.", "binding energy of the lowest pair, eV": {"r²SCAN": 0.81, "PBEsol": 0.74, "RPBE": 0.79, "optB86b-vdW": 0.73}, "activation energy at a fixed concentration of vacancies, eV": {"r²SCAN": 4.96, "RPBE": 4.65, "optB86b-vdW": 4.98}, "the path's highest hop that moves the guest": {"in which": "the guest moves 2.57 Å", "its top over the lowest pair, eV": {"r²SCAN": 5.77, "PBEsol": 5.84, "RPBE": 5.44, "optB86b-vdW": 5.71, "HSE06": 6.15}}, "directions": "That barrier is for travel in all three dimensions."}, "rates": {"about": "Each is log₁₀ of a rate in s⁻¹, as ν exp(−E/kT) with that functional's energy. ν is 6.4 THz, the frequency in a sine-shaped well of the limiting hop's r²SCAN height, length and mass. That leaves out the entropy and the number of equivalent hops, which can add two or more decades, and an error of 0.1 eV is 0.75 decades at 400 °C.", "one pair's passages over the highest saddle": {"100 °C": {"r²SCAN": -65.1, "PBEsol": -66.1, "RPBE": -60.7, "optB86b-vdW": -64.3}, "400 °C": {"r²SCAN": -30.4, "PBEsol": -30.9, "RPBE": -27.9, "optB86b-vdW": -29.9}, "800 °C": {"r²SCAN": -14.3, "PBEsol": -14.6, "RPBE": -12.7, "optB86b-vdW": -14.0}}}, "the lowest form, in r²SCAN": {"form": "The guest is on a site of Hf, 0.28 Å from its centre. Empty or shared sites: C (2.6 Å from the guest), Hf (3.4 Å from the guest). An atom of C (4.1 Å from the guest) lies off the sites, 1.35 Å from an atom of C.", "guest's nearest atoms' distances, Å": {"C": [2.02, 2.02, 2.22, 2.25, 2.45]}, "guest's Bader charge, e": 1.41, "guest's Bader volume, Å³": 14.1, "guest's moment, μB": 0.0, "relaxation volume, Å³": -2.5, "atoms around the guest (x y z from it, Å)": "C 0.15 -2.02 -0.01; C -2.02 0.13 -0.01; C 0.25 0.12 2.21; C 0.26 0.11 -2.23; C 0.24 2.44 -0.01; Hf -2.13 -2.22 -0.01; Hf -2.09 0.13 2.33; Hf 0.21 -2.17 -2.28; Hf -2.10 0.13 -2.35; Hf 0.29 -2.17 2.28; Hf -2.08 2.47 -0.01; Hf 0.25 2.44 2.28; Hf 0.25 2.43 -2.29"}, "the highest saddle, in r²SCAN": {"on a hop in which": "the guest moves 2.57 Å", "guest's nearest atoms' distances, Å": {"C": [1.92, 1.93, 2.26, 2.29, 2.31]}, "guest's Bader charge, e": 1.45, "guest's Bader volume, Å³": 12.9, "guest's moment, μB": 0.0, "relaxation volume, Å³": 5.6, "atoms around the guest (x y z from it, Å)": "C -0.39 -1.40 1.26; C -0.40 1.31 -1.35; C 0.34 -1.13 -1.92; C 1.57 -1.15 -1.21; C 1.86 0.97 0.96; Hf 2.08 -1.31 1.21; Hf 2.10 1.24 -1.30; C -2.70 1.08 1.08; Hf -2.67 1.11 -1.19; Hf -2.68 -1.21 1.10; C -2.75 -1.21 -1.18; C -0.25 -1.23 -3.20"}, "path": {"about": "Energies here are r²SCAN's with the quicker settings, over form A, which is the lowest with the final ones. These hops can be repeated without end, and each round advances the guest by 1.64 Å along [0 1 -1] on average.", "forms": {"A": {"energy, eV": 0.0, "form": "The guest is on a site of Hf, 0.28 Å from its centre. Empty or shared sites: C (2.6 Å from the guest), Hf (3.4 Å from the guest). An atom of C (4.1 Å from the guest) lies off the sites, 1.35 Å from an atom of C."}, "B": {"energy, eV": 0.31, "form": "The guest is on a site of Hf, 0.28 Å from its centre. Empty or shared sites: C (2.6 Å from the guest), Hf (3.4 Å from the guest). An atom of C (4.3 Å from the guest) lies off the sites, 1.52 Å from an atom of C."}, "C": {"energy, eV": 0.1, "form": "The guest is on a site of Hf, 0.29 Å from its centre. Empty or shared sites: C (2.6 Å from the guest), Hf (3.4 Å from the guest). An atom of C (4.1 Å from the guest) lies off the sites, 1.35 Å from an atom of C."}, "D": {"energy, eV": 0.7, "form": "The guest is on a site of Hf, 0.23 Å from its centre. Empty or shared sites: C (2.5 Å from the guest), Hf (3.5 Å from the guest). An atom of C (3.6 Å from the guest) lies off the sites, 1.52 Å from an atom of C."}, "E": {"energy, eV": 0.38, "form": "The guest is on a site of Hf, 0.28 Å from its centre. Empty or shared sites: C (2.6 Å from the guest), Hf (3.6 Å from the guest). An atom of C (3.0 Å from the guest) lies off the sites, 1.35 Å from an atom of C."}, "F": {"energy, eV": 2.43, "form": "The guest is on a site of Hf, 0.49 Å from its centre. Empty or shared sites: C (2.7 Å from the guest), Hf (5.0 Å from the guest). An atom of C (2.0 Å from the guest) lies off the sites, 1.58 Å from an atom of C."}, "G": {"energy, eV": 0.87, "form": "The guest is on a site of Hf, 0.19 Å from its centre. Empty site: Hf (3.1 Å from the guest)."}, "H": {"energy, eV": 3.33, "form": "The guest is on a site of Hf, 0.6 Å from its centre. Empty or shared sites: Hf (2.7 Å from the guest), C (2.8 Å from the guest). An atom of C (2.0 Å from the guest) lies off the sites, 1.51 Å from an atom of C."}, "I": {"energy, eV": 0.33, "form": "The guest is on a site of Hf, 0.16 Å from its centre. Empty or shared sites: Hf (3.1 Å from the guest), C (5.1 Å from the guest). An atom of C (3.9 Å from the guest) lies off the sites, 1.35 Å from an atom of C."}, "J": {"energy, eV": 0.35, "form": "The guest is on a site of Hf, 0.2 Å from its centre. Empty or shared sites: Hf (3.1 Å from the guest), C (3.8 Å from the guest). An atom of C (4.3 Å from the guest) lies off the sites, 1.35 Å from an atom of C."}, "K": {"energy, eV": 0.72, "form": "The guest is on a site of Hf, 0.17 Å from its centre. Empty or shared sites: Hf (3.1 Å from the guest), C (3.9 Å from the guest). An atom of C (4.1 Å from the guest) lies off the sites, 1.52 Å from an atom of C."}, "L": {"energy, eV": 0.51, "form": "The guest is on a site of Hf, 0.16 Å from its centre. Empty or shared sites: Hf (3.1 Å from the guest), C (3.9 Å from the guest). An atom of C (3.9 Å from the guest) lies off the sites, 1.35 Å from an atom of C."}, "M": {"energy, eV": 0.71, "form": "The guest is on a site of Hf, 0.23 Å from its centre. Empty or shared sites: Hf (3.3 Å from the guest), C (4.0 Å from the guest). An atom of C (3.5 Å from the guest) lies off the sites, 1.52 Å from an atom of C."}, "N": {"energy, eV": 0.38, "form": "The guest is on a site of Hf, 0.27 Å from its centre. Empty or shared sites: Hf (3.3 Å from the guest), C (4.0 Å from the guest). An atom of C (3.6 Å from the guest) lies off the sites, 1.35 Å from an atom of C."}}, "hops": [{"from": "A", "to": "B", "in which": "an atom of C moves 0.76 Å", "top, eV": 0.54}, {"from": "B", "to": "C", "in which": "an atom of C moves 0.72 Å", "top, eV": 0.54}, {"from": "C", "to": "D", "in which": "an atom of C moves 0.72 Å", "top, eV": 0.86}, {"from": "D", "to": "E", "in which": "an atom of C moves 0.76 Å", "top, eV": 0.9}, {"from": "E", "to": "F", "in which": "an atom of Hf moves 3.35 Å and an atom of C moves 1.48 Å", "top, eV": 5.35}, {"from": "F", "to": "E", "in which": "an atom of Hf moves 3.35 Å and an atom of C moves 1.48 Å", "top, eV": 5.35}, {"from": "E", "to": "D", "in which": "an atom of C moves 0.76 Å", "top, eV": 0.9}, {"from": "D", "to": "C", "in which": "an atom of C moves 0.72 Å", "top, eV": 0.86}, {"from": "C", "to": "B", "in which": "an atom of C moves 0.72 Å", "top, eV": 0.54}, {"from": "B", "to": "A", "in which": "an atom of C moves 0.76 Å", "top, eV": 0.54}, {"from": "A", "to": "G", "in which": "an atom of C moves 2.65 Å", "top, eV": 3.69}, {"from": "G", "to": "H", "in which": "an atom of C moves 2.09 Å", "top, eV": 4.13}, {"from": "H", "to": "I", "in which": "the guest moves 2.57 Å", "top, eV": 5.76}, {"from": "I", "to": "J", "in which": "an atom of C moves 2.73 Å and an atom of C moves 1.1 Å", "top, eV": 1.6}, {"from": "J", "to": "K", "in which": "an atom of C moves 0.79 Å", "top, eV": 0.95}, {"from": "K", "to": "L", "in which": "an atom of C moves 0.73 Å", "top, eV": 0.94}, {"from": "L", "to": "M", "in which": "an atom of C moves 0.71 Å", "top, eV": 0.93}, {"from": "M", "to": "N", "in which": "an atom of C moves 0.78 Å", "top, eV": 0.95}, {"from": "N", "to": "A", "in which": "an atom of C moves 2.73 Å and an atom of C moves 1.1 Å", "top, eV": 1.48}]}, "notes_on_the_results": {"doubts": ["The search stopped with hops still untried that might give a lower path."]}, "run_times": ["r²SCAN relaxation of the perfect supercell, in our DFT code (128 atoms): 133 s on 16 vCPUs (AMD EPYC).", "r²SCAN single points at the full cutoff, on the fine mesh with a search for lower electronic states, and on the coarse mesh, in our DFT code, 3 runs (127 to 128 atoms): 469 to 4,181 s each on 32 vCPUs (AMD EPYC, Intel Xeon).", "single points in PBEsol, RPBE, optB86b-vdW, in our DFT code, 3 runs (127 to 128 atoms): 216 to 954 s each on 8 vCPUs (AMD EPYC, Intel Xeon).", "relaxations of a reference crystal or molecule in each functional, in our DFT code, 8 runs (1 to 8 atoms): 5 to 24 s each on 8 vCPUs (AMD EPYC).", "a search for forms and paths with the learned potential PET-OMat-S 1.0, which only proposes structures (127 atoms): 1,570 s on 8 vCPUs (Intel Xeon).", "a stretch of the search for the lowest path, which is many r²SCAN relaxations and elastic bands, in our DFT code, 12 runs (127 atoms): 394 to 6,397 s each on 16 vCPUs (AMD EPYC, AMD EPYC 9755, Intel Xeon).", "a search for forms and paths with the learned potential PET-MAD-S 1.6, which only proposes structures (127 atoms): 3,918 s on 8 vCPUs (AMD EPYC).", "a stretch of the search for the lowest path, which is many r²SCAN relaxations and elastic bands, in our DFT code (127 atoms): 1,158 s on one H100.", "r²SCAN single points at the full cutoff, on the fine mesh with a search for lower electronic states, and on the coarse mesh, in our DFT code, 2 runs (127 atoms): 37 to 38 s each on one H100.", "single points in PBEsol, RPBE, optB86b-vdW, in our DFT code (127 atoms): 18 s on one H100.", "single points in HSE06, in our DFT code (127 atoms): 76 s on one H100.", "a search for single sites' forms with the learned potential PET-OMat-S 1.0, which only proposes structures, 2 runs (127 to 128 atoms): 116 to 692 s each on 4 vCPUs (AMD EPYC).", "r²SCAN relaxations of one site, in our DFT code, 2 runs (127 to 128 atoms): 441 to 1,408 s each on 8 vCPUs (AMD EPYC)."]}